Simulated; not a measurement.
{"series": "RhCl(CO)2* → Rh(CO)2* + Cl* on Rh(211)", "what_changes": "the layer that covers the face", "about": "These values are gathered from the members' own records, and the series may have further members that aren't given here. A pair of members is compared in the methods that have both. The methods disagree on it if two put it in opposite orders, each by more than any stated margin, and it's otherwise too close to tell if one is within that margin. Signs are counted likewise. A percentage is null where the mean size is within the margin. Agreement between methods doesn't show that they're right.", "quantities": [{"quantity": "the top above the free molecule, in eV", "methods_and_checks": ["Plane-wave PAW DFT. rev-vdW-DF2 made the structures and vibrations, from starts that learned potentials proposed, and r²SCAN+rVV10, optB88-vdW and RPBE are single points on those structures. optB88-vdW is close kin to rev-vdW-DF2, so their agreement shows little. RPBE has no dispersion, so it binds large fragments too weakly, to the slab and to each other. A star marks what is adsorbed. Energies are electronic, with no zero-point energy unless they say so. PET-MAD ran with D3 dispersion. A covered cell keeps its whole layer, and no barrier to getting through that is counted. Against 15 barriers of small molecules on Ru, Rh, Ir and NiAl, derived from measurements (three are those of functionals that match molecular beams, one of them RPBE), the mean absolute error was 0.41 eV (46% of the mean size) in rev-vdW-DF2, 0.50 (55%) in r²SCAN+rVV10, 0.35 (39%) in optB88-vdW and 0.16 (18%) in RPBE. On average rev-vdW-DF2 put the 7 from the gas 0.56 eV (77%) too low, the 5 splittings on the surface 0.29 eV (31%) too low and the 3 recombinations 0.28 eV (22%) too high. In rev-vdW-DF2, 29 differences between them of over 0.2 eV (0.87 on average) were 58% off, and 86% had the right sign. So rev-vdW-DF2 missed our pass mark (0.2 eV and 25%, with differences under 50% off and 85% right in sign). RPBE met it. Trends between faces are barely tested. No measured case had a halogen, a precursor or a large ligand, or was on Mo or a silicide. That check is of clean faces. Among spectators only two values were checked, water's binding among O on Ru and CO's barrier to burning among O on Rh (with 0.44 of a layer, against the measured 0.5), and the mean absolute error was 0.18 eV (20% of the mean size) in rev-vdW-DF2, 0.33 (37%) in r²SCAN+rVV10, 0.18 (21%) in optB88-vdW and 0.27 (30%) in RPBE. These are too few for a pass."], "members": [{"member": "Si*, 4 in the cell, or 3.7 a nm²", "note": "On the lowest proposed path DFT found no saddle, and its start relaxed straight to the products. Its own record lists doubts.", "r²SCAN+rVV10": -5.16, "optB88-vdW": -4.35, "RPBE": -2.78}, {"member": "Al*, 6 in the cell, or 5.6 a nm²", "note": "On the lowest proposed path DFT found no saddle, and its start relaxed straight to the products. Its own record lists doubts.", "rev-vdW-DF2": -4.46, "r²SCAN+rVV10": -4.93, "optB88-vdW": -4.39, "RPBE": -2.95}, {"member": "Cl*, 6 in the cell, or 5.6 a nm²", "note": "On the lowest proposed path DFT found no saddle, and its products relaxed straight back to the reactants. The path may rise further, so the barrier is a lower bound for it. Its own record lists doubts.", "rev-vdW-DF2": -2.86, "r²SCAN+rVV10": -3.35, "optB88-vdW": -2.78, "RPBE": -0.67}, {"member": "CH3*, 8 in the cell, or 7.5 a nm²", "note": "Its own record lists doubts.", "rev-vdW-DF2": -1.65, "r²SCAN+rVV10": -2.2, "optB88-vdW": -1.53, "RPBE": 1.19}, {"member": "CO*, 8 in the cell, or 7.5 a nm²", "note": "Its own record lists doubts.", "rev-vdW-DF2": -2.86, "r²SCAN+rVV10": -3.37, "optB88-vdW": -2.6, "RPBE": 0.02}, {"member": "NH*, 8 in the cell, or 7.5 a nm²", "note": "Its own record lists doubts. ", "rev-vdW-DF2": -3.1, "r²SCAN+rVV10": -3.62, "optB88-vdW": -3.1, "RPBE": -1.36}, {"member": "O*, 8 in the cell, or 7.5 a nm²", "note": "Its own record lists doubts. ", "rev-vdW-DF2": -2.53, "r²SCAN+rVV10": -3.02, "optB88-vdW": -2.42, "RPBE": -0.8}, {"member": "B*, 11 in the cell, or 10.3 a nm²", "note": "Its own record lists doubts.", "rev-vdW-DF2": -3.72, "r²SCAN+rVV10": -4.22, "optB88-vdW": -3.65, "RPBE": -2.19}, {"member": "H*, 12 in the cell, or 11.2 a nm²", "note": "Its own record lists doubts.", "rev-vdW-DF2": -3.33, "r²SCAN+rVV10": -3.8, "optB88-vdW": -3.19, "RPBE": -1.63}]}]}